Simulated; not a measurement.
{"formula": "KSb2", "space_group": "C2/m", "property": "infrared spectrum", "method": {"name": "r²SCAN+rVV10, from the harmonic vibrations at Γ and the Born charges, with the response to a field in r²SCAN", "program": "dft", "known_error": "In our tests of r²SCAN on 200 measured infrared and Raman lines of 41 crystals, half of the frequencies were within 1.6% and nine in ten within 7%, soft ones worst, but no intensity was compared with a measurement."}, "notes": ["By symmetry, the optical modes are 6Ag + 3Bg, seen in Raman spectra alone; and 2Au + 4Bu, seen in infrared spectra alone.", "Only a few kinds of bond are examined in naming a mode's motion, so it may also stretch others.", "The lines are at their harmonic, transverse frequencies. Stability away from Γ wasn't calculated. Intensities are areas, averaged over directions and for a mole of the formula as it's written. A relative one has the largest as 100, and is null where symmetry forbids the line. Brackets give the direction of the field that is absorbed. Only the main shares of the kinetic energy are given.", "The values leave out spin–orbit coupling."], "caution": "The crystal's structure or ground state is in some doubt; see the notes after the results.", "structure": {"cell": {"a": 14.058, "b": 4.257, "c": 7.056, "beta": 95}, "sites": [["K", "4i", 0.1325, 0, 0.1277], ["Sb", "4i", 0.1864, 0, 0.6307], ["Sb", "4i", 0.4471, 0, 0.3163]], "relaxed_in": "r²SCAN+rVV10", "starting_structure": "a calculated one from the Materials Project"}, "values": {"infrared_active_lines": 6, "strongest_line_cm-1": 133, "its_intensity_km_per_mol": 70.4, "total_intensity_km_per_mol": 212, "highest_polar_longitudinal_frequency_cm-1": 172, "lines": [{"frequency_cm-1": 38, "symmetry": "Bu (⊥ b)", "relative_intensity": 27, "raman_active": false, "kinetic_energy": "Sb 90%"}, {"frequency_cm-1": 48, "symmetry": "Bg", "relative_intensity": null, "raman_active": true, "kinetic_energy": "Sb 70%, K 30%"}, {"frequency_cm-1": 49, "symmetry": "Ag", "relative_intensity": null, "raman_active": true, "kinetic_energy": "Sb 91%", "motion": "stretches Sb–Sb"}, {"frequency_cm-1": 75, "symmetry": "Au (∥ b)", "relative_intensity": 51, "raman_active": false, "kinetic_energy": "K 86%"}, {"frequency_cm-1": 78, "symmetry": "Ag", "relative_intensity": null, "raman_active": true, "kinetic_energy": "Sb 61%, K 39%"}, {"frequency_cm-1": 79, "symmetry": "Bg", "relative_intensity": null, "raman_active": true, "kinetic_energy": "K 70%, Sb 30%"}, {"frequency_cm-1": 86, "symmetry": "Bu (⊥ b)", "relative_intensity": 73, "raman_active": false, "kinetic_energy": "K 86%"}, {"frequency_cm-1": 118, "symmetry": "Ag", "relative_intensity": null, "raman_active": true, "kinetic_energy": "K 69%, Sb 31%"}, {"frequency_cm-1": 124, "symmetry": "Ag", "relative_intensity": null, "raman_active": true, "kinetic_energy": "K 70%, Sb 30%"}, {"frequency_cm-1": 133, "symmetry": "Bu (⊥ b)", "relative_intensity": 100, "raman_active": false, "kinetic_energy": "K 76%, Sb 24%"}, {"frequency_cm-1": 136, "symmetry": "Bg", "relative_intensity": null, "raman_active": true, "kinetic_energy": "Sb 100%", "motion": "stretches Sb–Sb"}, {"frequency_cm-1": 144, "symmetry": "Au (∥ b)", "relative_intensity": 40, "raman_active": false, "kinetic_energy": "Sb 100%", "motion": "stretches Sb–Sb"}, {"frequency_cm-1": 160, "symmetry": "Ag", "relative_intensity": null, "raman_active": true, "kinetic_energy": "Sb 93%", "motion": "stretches Sb–Sb"}, {"frequency_cm-1": 167, "symmetry": "Ag", "relative_intensity": null, "raman_active": true, "kinetic_energy": "Sb 94%", "motion": "stretches Sb–Sb"}, {"frequency_cm-1": 170, "symmetry": "Bu (⊥ b)", "relative_intensity": 10, "raman_active": false, "kinetic_energy": "Sb 99%", "motion": "stretches Sb–Sb"}]}, "ground_state": {"method": "r²SCAN+rVV10", "program": "dft", "energy_above_hull_meV_per_atom": 0, "magnetic_order": "none"}, "notes_on_the_results": {"notes": ["The Born charges, as means over directions and each element's atoms, are 1.35 for K and −0.67 for Sb. A line's dipole needn't follow from the mean Born charges, since their principal values run from 1.12 to 1.64 for K and from −1.88 to 0.76 for Sb.", "The remaining notes are on the crystal's structure and ground state.", "Only estimates put some other structures of this formula higher, so one may still be lower. They rest partly on a stored DFT result in the DFT code's r²SCAN, shifted by a fit to the scale of the DFT code's r²SCAN+rVV10, and partly on a structure that a learned potential relaxed, and DFT didn't.", "In r²SCAN+rVV10, a gap as narrow as this crystal's is often half the real one, or less."]}, "run_times": {"this_property": ["r²SCAN+rVV10 finite-difference Γ-point phonons with their ground state (6 atoms, 120 k-points): 56 s on 16 vCPUs (Intel Xeon).", "r²SCAN DFPT permittivity and Born charges with their ground state (6 atoms, 120 k-points, 847-point k-mesh for the density and further k-points of its own for the field's response): 1.8 min on 16 vCPUs (AMD EPYC).", "Together these used 43 vCPU-minutes."]}}